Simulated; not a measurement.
{"formula": "Mg2MnTe3", "space_group": "Cc", "property": "surface energy and band edges", "of": {"face": "(1 1 0)", "terminations": ["Te, with Mg at 0.24 Å, Te at 1.05 Å and Mn at 1.32 Å beneath it as cut", "Mg, with Te at 0.24 Å, Mg at 1.08 Å and Te at 1.39 Å beneath it as cut"]}, "method": {"name": "r²SCAN+rVV10 on a slab, with HSE06 for the band edges that are marked so", "program": "dft"}, "notes": ["The cut breaks 6.6 Mg–Te (2.78 to 2.79 Å) and 1.7 Mn–Te (2.73 Å) bonds per nm², for the two new faces together.", "The slab's two sides differ, so its energy and stress are their means, and any pair of numbers is in the order of the terminations.", "The slab is bare and stoichiometric. A learned potential (PET-OMat) chose its cut and starting positions, from which r²SCAN+rVV10 relaxed it, with its middle held.", "The values leave out spin–orbit coupling.", "The remaining notes are on the crystal's structure and ground state.", "Without a U, the gap in r²SCAN+rVV10 of a compound with moments on an open d shell can be several times too narrow.", "With spin–orbit coupling a gap in r²SCAN+rVV10 is usually too narrow, so it needn't be nearer the real one than the gap without.", "r²SCAN+rVV10 can choose the wrong magnetic order, or give one to a crystal that really has none."], "caution": "Some of these results are doubtful; see the notes after them.", "values": {"mean_surface_energy_J_per_m2": null, "ionisation_energy_eV": null, "electron_affinity_eV": null}, "structure": {"cell": {"a": 7.832, "b": 13.558, "c": 7.817, "beta": 109.44}, "sites": [["Mg", "4a", 0, 0.0835, 0], ["Mg", "4a", -0.0004, 0.2514, 0.4998], ["Mn", "4a", 0.4997, 0.0822, 0.5], ["Te", "4a", 0.1217, 0.4197, 0.3702], ["Te", "4a", 0.1229, 0.2532, 0.8773], ["Te", "4a", 0.13, 0.0839, 0.3776]], "relaxed_in": "r²SCAN+rVV10", "starting_structure": "a calculated one from the Alexandria database", "slab": {"atoms": 48, "thickness_A": 26.0, "surface_cell": {"a": 7.83, "b": 7.82, "gamma": 99.6}}}, "ground_state": {"method": "r²SCAN+rVV10", "program": "dft", "energy_above_hull_meV_per_atom": 16, "magnetic_order": "antiferromagnetic"}, "notes_on_the_results": {"notes": ["The slab, or the cell that it's set against, may not have kept the crystal's state of spins and orbitals, since the slab has under a quarter of that cell's gap. So its figures are unreliable, and none is given as a value.", "The remaining notes are on the crystal's structure and ground state.", "The ground state's band edges weren't searched for again with spin–orbit coupling, so its gap with that may be too wide."], "on_the_method": {"known_error": "None applies, since it gives no value."}}, "run_times": {"this_property": ["The learned potential PET-OMat, first guess at the structure, which DFT may not use (24 atoms): 10 s on 4 vCPUs (AMD EPYC).", "The learned potential PET-OMat, screening and relaxations of candidate slabs, 5 runs: from 13 s (at most 96 atoms) to 6.9 min (at most 96 atoms, 12 faces) on 16 vCPUs, summing to 12 min.", "r²SCAN+rVV10 single point, 20 runs (spin-polarised): from 16 s (24 atoms, 24 k-points) to 10 min (48 atoms, 49 k-points, cell with vacuum) on 16 vCPUs, summing to 47 min.", "r²SCAN+rVV10 single point, 3 runs (192 atoms, 2 k-points, spin-polarised, cell with vacuum): 3.3 to 15 min each on 32 vCPUs (Intel Xeon), summing to 24 min.", "r²SCAN+rVV10 relaxation in a fixed cell, 8 runs (spin-polarised, cell with vacuum): from 69 s (24 atoms, 9 k-points, 10 steps) to 5.8 min (48 atoms, 9 k-points, 6 steps) on 16 vCPUs, summing to 24 min.", "r²SCAN+rVV10 relaxation in a fixed cell (192 atoms, 2 k-points, spin-polarised, cell with vacuum, 4 steps): 8.3 min on 32 vCPUs (Intel Xeon).", "r²SCAN+rVV10 single point with band energies, 3 runs (spin-polarised): from 21 s (24 atoms, 12 k-points, bands at 1 k-point) to 14 min (72 atoms, 6 k-points, bands at 17 k-points, cell with vacuum) on 16 vCPUs (Intel Xeon), summing to 24 min.", "r²SCAN+rVV10 single point with band energies (192 atoms, 2 k-points, bands at 10 k-points, spin-polarised, cell with vacuum): 33 min on 32 vCPUs (Intel Xeon).", "HSE06 single point with band energies (24 atoms, 12 k-points, bands at 6 k-points, spin-polarised): 3.8 min on 32 vCPUs (Intel Xeon).", "HSE06 single point, 3 runs (spin-polarised, cell with vacuum): from 2.9 min (48 atoms, 2 k-points) to 5.8 min (24 atoms, 9 k-points) on 16 vCPUs (Intel Xeon), summing to 13 min.", "r²SCAN+rVV10 single point, out of memory (192 atoms, 12 k-points, spin-polarised, cell with vacuum): 17 s on 16 vCPUs (AMD EPYC).", "Together these used 69 vCPU-hours.", "These runs were for 6 cuts of its faces together."]}}